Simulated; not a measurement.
{"formula": "NaCeMgBr6", "space_group": "P-31c", "property": "effective masses", "method": {"name": "r²SCAN+U without spin–orbit coupling or phonons, as the bare bands' conductivity masses, averaged over each edge's carriers at 300 K", "program": "The DFT code and BoltzTraP2 26.3.1"}, "notes": ["A carrier's mass is the harmonic mean over directions.", "The distance to the next band is the least at one k-point, among the states within 0.1 eV of the edge.", "A density-of-states mass is that of one band with both spins which would hold as many carriers.", "The moments are held in their order, which a real crystal may have lost at 300 K. Another order, even of nearly the same energy, can halve or double a heavy mass.", "Values are capped at 50 mₑ. A heavier mass is only rough, and the interpolation's noise can make it far too light.", "These masses can depend strongly on the U, and with the same U two codes differed by a quarter in one of our tests. Real carriers in such a crystal may hop as small polarons, which are left out.", "The remaining notes are on the crystal's structure and ground state.", "In our tests on UO₂, CeO₂ and CeF₃, the gap in r²SCAN+U was about 1 to 3 eV too narrow (against the measured gaps in Chen and Kaltsoyannis, J. Phys. Chem. C 126, 11426, 2022; Lukens et al., Chemical Science, 2023; and Itoh et al., Journal of Luminescence, 2009).", "r²SCAN+U can choose the wrong magnetic order, or give one to a crystal that really has none."], "caution": "Some of these results are doubtful; see the notes after them.", "values": {"electron_mass_mₑ": "over 50", "electron_masses_by_direction_mₑ": {"in the ab plane": "over 50", "along c": "over 50"}, "electron_density_of_states_mass_mₑ": 37, "effective_density_of_conduction_states_at_300_K_per_cm3": 5.7e+21, "conduction_bottom_at": "M", "distance_to_the_next_conduction_band_of_its_spin_eV": 0.0, "distance_to_the_conduction_bottom_of_the_other_spin_eV": 0.83, "hole_mass_mₑ": "over 50", "hole_masses_by_direction_mₑ": {"in the ab plane": "over 50", "along c": "over 50"}, "hole_density_of_states_mass_mₑ": 25, "effective_density_of_valence_states_at_300_K_per_cm3": 3.2e+21, "valence_top_at": "M", "distance_to_the_next_valence_band_of_its_spin_eV": 0.0, "distance_to_the_valence_top_of_the_other_spin_eV": 1.21}, "structure": {"cell": {"a": 7.152, "c": 13.04}, "sites": [["Na", "2b", 0, 0, 0], ["Ce", "2c", "1/3", "2/3", 0.25], ["Mg", "2d", "2/3", "1/3", 0.25], ["Br", "12i", 0.025, 0.3632, 0.6294]], "relaxed_in": "r²SCAN+U (U = 1 eV on Ce)", "starting_structure": "a calculated one from the Alexandria database"}, "ground_state": {"method": "r²SCAN+U", "program": "dft", "energy_above_hull_meV_per_atom": 30, "magnetic_order": "ferromagnetic", "kind_of_order_is_decided_in_this_method": false}, "notes_on_the_results": {"notes": ["Electrons, whose edge lies at M: 380 mₑ in the ab plane and 1200 along c, with a harmonic mean of 490. Their density-of-states mass, that of one band with both spins which would hold as many carriers as all their valleys do, is 37.2 mₑ. At the edge's own wavevector, the next band of its spin lies 0.01 eV higher. Among the states within 0.1 eV of the edge, that vertical distance falls to zero. The other spin's edge lies about 0.83 eV higher.", "Holes, whose edge lies at M: 5300 mₑ in the ab plane and 20000 along c, with a harmonic mean of 7100. Their density-of-states mass, that of one band with both spins which would hold as many carriers as all their valleys do, is 25.4 mₑ. Two bands of one spin meet at the edge, to within 5 meV. The other spin's edge lies about 1.21 eV lower.", "The gap of these bands, 2.14 eV, is well under HSE06's, 4.83, so their edges may be other states than the real ones, or have other shapes.", "The conduction band may be cerium's 4f, which r²SCAN misplaces.", "The interpolation failed our checks on a uniform k-mesh of 144 points, so these masses are from one of 320, with any finer points near the band edges.", "A check of the slopes at some points suggests that the interpolation makes the electrons about 9% too heavy.", "The remaining notes are on the crystal's structure and ground state.", "The magnetic order is undecided, since the lowest states are too close to rank with confidence. The spins lie 7.2 Å or more apart and hardly couple, so they would be paramagnetic at all but the lowest temperatures."], "on_the_method": {"known_error": "We have no test on magnets or on bands as narrow as its electrons' and holes', whose masses depend strongly on the functional and the U, and whose real carriers often hop as small polarons."}}, "run_times": {"this_property": ["r²SCAN+U single point with band energies, 10 runs (18 atoms, 75 k-points, spin-polarised): from 25 s (bands at 1 k-point) to 3.4 min (bands at 320 k-points) on 16 vCPUs (Intel Xeon), summing to 17 min.", "BoltzTraP2, band interpolation and Boltzmann transport, 2 runs (18 atoms, 8 bands): 2 s (24 irreducible k-points) and 4 s (40 irreducible k-points) on 4 vCPUs.", "Together these used 4.6 vCPU-hours."]}}